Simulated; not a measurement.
{"formula": "Er3Si3O10F", "space_group": "P2_1/c", "property": "band gap", "method": {"name": "HSE06, without phonons or spin–orbit coupling", "program": "our DFT code"}, "notes": ["Real 4f levels can lie within the gap, and absorb light below it.", "Coordinates of k are in the reciprocal axes of the conventional cell.", "The remaining notes are on the crystal's structure and ground state.", "Er is calculated as trivalent, with its 4f electrons held in the core, so their moment and levels are left out. Its PAW file is pslibrary's, regenerated with an added f projector that was set by agreement with VASP."], "structure": {"cell": {"a": 7.269, "b": 11.048, "c": 11.818, "beta": 120.27}, "sites": [["Er", "4e", 0.0966, 0.2275, 0.1891], ["Er", "4e", 0.2444, 0.0317, 0.9816], ["Er", "4e", 0.3056, 0.0985, 0.504], ["Si", "4e", 0.2135, 0.5358, 0.208], ["Si", "4e", 0.2152, 0.5873, 0.741], ["Si", "4e", 0.3773, 0.7438, 0.1092], ["O", "4e", 0.0043, 0.6041, 0.1914], ["O", "4e", 0.0151, 0.1444, 0.8034], ["O", "4e", 0.1499, 0.0244, 0.1369], ["O", "4e", 0.154, 0.0918, 0.6287], ["O", "4e", 0.2128, 0.6801, 0.4813], ["O", "4e", 0.3028, 0.6062, 0.1209], ["O", "4e", 0.3508, 0.5507, 0.8932], ["O", "4e", 0.3865, 0.6795, 0.7316], ["O", "4e", 0.395, 0.2259, 0.3809], ["O", "4e", 0.3974, 0.5206, 0.3621], ["F", "4e", 0.2571, 0.2142, 0.0604]], "relaxed_in": "r²SCAN", "starting_structure": "a measured one from the Crystallography Open Database"}, "values": {"band_gap_eV": 7.04, "gap_type": "indirect, but nearly direct", "valence_top_at": "zone-boundary point k = (0.5, 0, 0)", "conduction_bottom_at": "Γ", "least_direct_gap_eV": 7.05, "least_direct_gap_at": "Γ"}, "ground_state": {"method": "r²SCAN", "program": "our DFT code", "energy_above_hull_meV_per_atom": 0, "band_gap_eV": 5.94, "magnetic_order_without_4f_moments": "none"}, "notes_on_the_results": {"on_the_method": {"known_error": "In our tests on 19 crystals other than halides to which it gave over 6 eV, HSE06 missed the measured gap, mostly an edge of absorption, by 0.65 eV on average, and was usually too narrow."}}, "run_times": {"this_property": ["Our DFT code, HSE06 single point with band energies (68 atoms, 8 k-points, bands at 5 k-points): 7.9 min on 32 vCPUs (AMD EPYC)."]}}